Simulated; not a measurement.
{"formula": "In2TeSe2", "space_group": "I4_1md", "property": "lattice thermal conductivity", "of": {"temperature_K": 600}, "method": {"name": "the phonons' Boltzmann equation with three-phonon, four-phonon and isotope scattering, and wave-like tunnelling between branches, on forces from r²SCAN+rVV10", "program": "The DFT code, phono3py 4.13 and FourPhonon 1.3, with our own scripts for the force constants", "known_error": "In our test of r²SCAN near 300 K on 7 crystals with such strongly damped phonons, it was typically a factor of 1.4 from the measured value, and mostly too low."}, "notes": ["The crystal is taken as perfectly ordered, and any mixing of its elements on one kind of site, as in a solid solution, would usually lower the conductivity, and greatly if their masses differ widely.", "The conductivity is a mean over directions, for the perfect lattice as it is at 0 K, whether or not that survives to this temperature.", "The force constants were fitted to the forces in 128 randomly displaced supercells, with Born charges found by perturbation theory with r²SCAN.", "The strongest bonds set the cubic forces' share, which says little of a loosely held atom.", "The carriers' medians are weighted by the heat that each mode carries, and that of the free path needn't be the product of the other two. These medians follow whichever modes still carry the heat, so more scattering can raise them.", "Branches are counted from the lowest at each wavevector.", "The phonons' mesh has 810 wavevectors, and a listed mode's share of the heat is that of all its equivalent wavevectors together. The modes nearest Γ also stand for the longer waves that the mesh misses, so their shares, and those of the lowest frequencies, depend on the mesh. The four-phonon rates are sampled at random, so the lifetime and share of a mode that is scattered mostly that way can be far off.", "Tunnelling between branches is in the conductivity, and is left out of the shares of the heat and of the medians.", "The grains' walls are taken to scatter every phonon. The values by axis within one grain have the bulk crystal's tunnelling.", "Wavevectors q are in the reciprocal axes of the conventional cell.", "The values leave out spin–orbit coupling.", "The remaining notes are on the crystal's structure and ground state.", "The gap in r²SCAN+rVV10 is typically 20 to 30% too narrow, by our tests.", "With spin–orbit coupling a gap in r²SCAN+rVV10 is usually too narrow, so it needn't be nearer the real one than the gap without."], "caution": "Some of these results are doubtful; see the notes after them.", "values": {"conductivity_W_per_m_K": 0.57, "conductivity_by_axis_W_per_m_K": {"a": 0.58, "b": 0.58, "c": 0.56}, "isotopically_pure_conductivity_W_per_m_K": 0.57, "conductivity_in_100_nm_grains_W_per_m_K": 0.44, "conductivity_by_axis_within_one_100_nm_grain_W_per_m_K": {"a": 0.46, "b": 0.46, "c": 0.4}, "frequency_below_which_heat_is_carried_in_100_nm_grains_cm-1": {"50%": 22, "90%": 106}, "percent_of_heat_by_the_lowest_three_branches_in_100_nm_grains": 62, "lattice_thermal_diffusivity_mm2_per_s": 0.47, "isochoric_heat_capacity_MJ_per_m3_K": 1.21, "heat_carriers": {"median_free_path_nm": 19, "median_speed_km_per_s": 1.3, "median_lifetime_ps": 14, "percent_of_heat_capacity_that_carries_half_the_heat": 0.53}, "frequency_below_which_heat_is_carried_cm-1": {"50%": 18, "90%": 99}, "percent_of_heat_by_frequency_cm-1": {"0 to 20": 57, "20 to 40": 18, "40 to 60": 7, "60 to 80": 3, "80 to 100": 5, "100 to 120": 7, "over 120": 3}, "percent_of_heat_by_branch": {"1": 17, "2": 35, "3": 20, "4": 1, "5": 3, "6": 2, "7 to 30": 22}, "modes_that_carry_the_most_heat": [{"branch": 2, "at": "q = (1/9, 0, 0)", "equivalent_wavevectors": 4, "frequency_cm-1": 8, "speed_km_per_s": 1.6, "lifetime_ps": 130, "percent_of_heat": 7.2}, {"branch": 2, "at": "q = (1/9, 0, 1/5)", "equivalent_wavevectors": 8, "frequency_cm-1": 12, "speed_km_per_s": 1.6, "lifetime_ps": 53, "percent_of_heat": 5.7}, {"branch": 3, "at": "q = (0, 0, 1/5)", "equivalent_wavevectors": 2, "frequency_cm-1": 15, "speed_km_per_s": 2.4, "lifetime_ps": 66, "percent_of_heat": 5.1}, {"branch": 3, "at": "q = (1/9, 0, 0)", "equivalent_wavevectors": 4, "frequency_cm-1": 13, "speed_km_per_s": 2.6, "lifetime_ps": 35, "percent_of_heat": 4.9}, {"branch": 3, "at": "q = (1/9, 0, 1/5)", "equivalent_wavevectors": 8, "frequency_cm-1": 18, "speed_km_per_s": 2.1, "lifetime_ps": 18, "percent_of_heat": 3.3}, {"branch": 2, "at": "q = (1/9, 1/9, 0)", "equivalent_wavevectors": 4, "frequency_cm-1": 11, "speed_km_per_s": 1.6, "lifetime_ps": 64, "percent_of_heat": 2.9}, {"branch": 1, "at": "q = (1/9, 1/9, 1/5)", "equivalent_wavevectors": 8, "frequency_cm-1": 13, "speed_km_per_s": 1.4, "lifetime_ps": 33, "percent_of_heat": 2.3}, {"branch": 2, "at": "q = (1/9, 1/9, 1/5)", "equivalent_wavevectors": 8, "frequency_cm-1": 14, "speed_km_per_s": 1.5, "lifetime_ps": 24, "percent_of_heat": 1.9}], "heat_capacity_weighted_anharmonic_linewidth_percent_of_frequency": 5.3, "that_linewidth_without_four_phonon_scattering_percent": 2.7, "cubic_forces_at_classical_thermal_displacements_percent_of_harmonic": 29, "four_phonon_percent_of_heat_carrying_phonons_scattering": 33, "tunnelling_percent_of_conductivity": 17}, "structure": {"cell": {"a": 7.698, "c": 11.441}, "sites": [["In", "8b", 0, 0.2301, 0], ["Te", "4a", 0, 0, 0.5944], ["Se", "8b", 0, 0.2458, 0.2265]], "relaxed_in": "r²SCAN+rVV10", "starting_structure": "a calculated one, made by putting other elements into a structure from the Materials Project or the Crystallography Open Database and relaxing it with the learned potential PET-OMat"}, "ground_state": {"method": "r²SCAN+rVV10", "program": "dft", "energy_above_hull_meV_per_atom": 9, "magnetic_order": "none"}, "notes_on_the_results": {"notes": ["The conductivity would be 56% higher without four-phonon scattering, and unchanged in the relaxation-time approximation.", "Our own correction for the longest sound waves, which phono3py's mesh samples poorly, gives 13% of the conductivity.", "Tunnelling isn't calculated again for the mean values without four-phonon scattering, with one isotope of each element and in grains, but is held at 0.10 W/(m K).", "By the fitted force constants, the lowest optical mode at Γ is 28 cm⁻¹, moving the atoms mostly perpendicular to c, with 62% of its kinetic energy on In and 38% on Se; and the lowest mode of the waves that double the cell, at q = (1/2, 0, 1/2), is 18 cm⁻¹, moving the atoms mostly perpendicular to c, with 41% of its kinetic energy on In, 31% on Te and 28% on Se. Under 40 cm⁻¹ the fit can be off by tens of cm⁻¹, and can hide a weak instability.", "At 600 K its phonons are strongly damped. Heat then also shifts their frequencies, which is left out, and can change the value by a third or more.", "A separate calculation of its harmonic spectrum, by frozen waves, found no imaginary mode at its own wavevectors."]}, "run_times": {"this_property": ["Drawing of randomly displaced supercells: 1 s on 4 vCPUs (AMD EPYC).", "r²SCAN+rVV10 single point, 122 runs: from 8 s (30 atoms, 6 k-points) to 35 s (40 atoms, 2×2×2 k-mesh) on 16 vCPUs, summing to 35 min.", "r²SCAN+rVV10 single point, 10 runs (30 atoms, 4 k-points): 21 to 23 s each on 4 vCPUs (AMD EPYC), summing to 3.6 min.", "r²SCAN DFPT permittivity and Born charges with their ground state (10 atoms, 75 k-points, further k-points of its own for the field's response): 31 s on 16 vCPUs (AMD EPYC).", "phono3py and FourPhonon, phonon Boltzmann transport with three-phonon scattering and randomly sampled four-phonon processes, after a fit of force constants to given forces (10 atoms, 810 three-phonon q-points): 3.0 min on 16 vCPUs (AMD EPYC).", "Together these used 11 vCPU-hours."]}}